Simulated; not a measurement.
{"formula": "FeSb2O4", "space_group": "P4_2/mbc", "property": "the electronic and static permittivities, Born charges and optical vibrations at Γ", "method": {"name": "the dielectric response, starting from the crystal as relaxed in PBE+U (U = 3.5 eV on Fe)", "program": "our DFT code", "run_in": "PBE+U", "as_run": ["Our DFT code calculated the response to a field and the vibrations at Γ by perturbation theory in PBE+U, for the relaxed crystal, in its magnetic order."], "by_quantity": ["birefringence: PBE+U, of the electrons alone, at long wavelengths; in size", "refractive index: PBE+U, of the electrons alone, at long wavelengths"], "in_general": "Perturbation theory gives the electronic permittivity and, except in most magnets, the Born charges. Where it can't take the ground state's functional, another stands in. Harmonic vibrations give the ions' part. Against measurements, r²SCAN's electronic permittivity was typically 5% off (HSE06's 2%), at worst 31% high or 66% low, and the top frequency 3%. Across 120 crystals, r²SCAN's static permittivity was typically 4% off below 20, and 21% above. Our DFT code gives the electrons' response and force constants. A repeat uses VASP. Our own scripts take slopes where runs give only forces or Berry phases, impose symmetry and sum rules, find the modes, and apply Gonze and Lee's formulas."}, "notes": ["Our DFT code calculated the response to a field and the vibrations at Γ by perturbation theory in PBE+U, for the relaxed crystal, in its magnetic order."], "caution": "Some of these results are doubtful; see the notes after them.", "values": {"electronic_permittivity": 4.81, "static_permittivity": null, "refractive_index": 2.193, "birefringence": 0.079, "lowest_optical_vibration_at_Γ_in_cm⁻¹": -92, "highest_vibration_at_Γ_without_the_longitudinal_shift_in_cm⁻¹": 684, "highest_vibration_at_Γ_with_the_longitudinal_shift_in_cm⁻¹": 684}, "structure": {"cell": {"a": 8.816, "c": 6.042}, "sites": [["Fe", "4d", 0, 0.5, 0.25], ["Sb", "8h", 0.1668, 0.1788, 0], ["O", "8g", 0.18, 0.68, 0.25], ["O", "8h", 0.138, 0.3997, 0]], "relaxed_in": "PBE+U (U = 3.5 eV on Fe)", "starting_structure": "a measured one from the Crystallography Open Database"}, "notes_on_the_results": {"notes": ["Electronic permittivity ε∞, with the ions held: 4.69 in the plane of a and b and 5.04 along c, with a mean of 4.81. Well below the gap and above the vibrations, the mean gives a refractive index of 2.193, and the birefringence is 0.079, with the higher index for a field along c.", "Born charges in e, as means over directions: Fe +2.45 (principal values +2.25, +2.44 and +2.66), Sb +3.01 (principal values +2.01, +3.48 and +3.54), O1 −2.12 (principal values −3.57, −1.90 and −0.90), O2 −2.11 (principal values −3.24, −1.79 and −1.31).", "The static permittivity is too unsure to count as a result. A vibration at Γ is imaginary, at 92i cm⁻¹, so in PBE+U the crystal would distort, unless zero-point motion or heat holds it. The ions' response holds only at a minimum. Moving the atoms along the vibration at 92i cm⁻¹ would lower the space group to C2/c or P2_1/c, or further, depending on how its components are combined. As calculated, the static permittivity would be 9.44 in the plane of a and b and 13.3 along c, with a mean of 10.7.", "Optical vibrations at Γ, without the longitudinal shift, run from 92i to 684 cm⁻¹, and number 81. The lowest one's kinetic energy is 92% O, and the highest one's 93% O. With the field that a long polar wave brings, the polar vibrations reach 665 cm⁻¹ at most, so the highest frequency is still the 684 of one that isn't polar.", "By site, the lowest vibration's kinetic energy is 60% O2 and 32% O1."], "on_the_method": {"caveats": ["The static permittivity is too unsure to count as a result. A vibration at Γ is imaginary, at 92i cm⁻¹, so in PBE+U the crystal would distort, unless zero-point motion or heat holds it."]}}, "run_times": {"this_calculation": ["Our DFT code, PBE+U DFPT Γ-point phonons, permittivity and Born charges with their ground state (28 atoms, 45 k-points, 96-point k-mesh for the field's response in a reduced basis, spin-polarised): 47 min on 16 vCPUs (AMD EPYC)."]}}